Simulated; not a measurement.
{"material": "amorphous SiO₂/largely crystalline HfO₂ with an oxide layer of 75% Ba and 25% Ta", "family": "dipole layers between amorphous silica and largely crystalline hafnia", "design": {"dopant": "Ta", "codopant": "Ba", "share": 75}, "added_cations_1e14_per_cm2": {"Ba": 5.44, "Ta": 1.81}, "method": "Learned potentials made this structure. NEP89 quenched the two films, and PET-MAD relaxed them, and then, with every mass set to 25 u, melted the middle of the stack at 5000 K, held it at 3200 K for 4.5 ps, cooled it to 1400 K in 9 ps and then to 100 K, and relaxed it. r²SCAN at 500 eV (PAW, Γ point, dipole correction) then relaxed it for up to 12 steps, towards 0.12 eV/Å. Atoms tagged 0 stayed where the potentials put them, and those tagged 2 moved as one body. The undoped stacks' and crystalline oxides' values were calculated beforehand in the DFT code, with the same PAW files. A threshold shift is the vacuum step of a blank, which is the same stack with a layer of HfO₂, less this stack's.", "check_against_measurements": "This method missed its check: for six elements, differences between mean shifts were 0.32 V off, where 0.25 was allowed and predicting no change gives 0.44. That supports a large change's direction, and not its size. The other quantities are unchecked. No measured shift was compared for Ba.", "limits": "There is no silicon channel, gate metal or fixed charge, and the layer was put at the interface by hand. The potentials have no explicit long-range electrostatics. PET-MAD's energies favour large dipoles more than r²SCAN's do, so it probably exaggerates differences between layers. The slab's free faces can set its gap. The melt's height is fixed by an assumed volume for each oxide, which the added thickness mostly repeats.", "note": "This is one small glass. Its step scatters from glass to glass by 0.6 to 1.2 V, depending on the layer, so only the mean of many is a prediction. A state's shares are as the DFT code divides it among the atoms, and another division would give other shares.", "zero_of_the_shifts": "The blank only adds HfO₂ to HfO₂, which should shift nothing, yet its vacuum step lies 0.26 ± 0.05 V from that of the stack with no layer, for an unknown cause. So the zero of these shifts is unsure by about that much, and those from the blank were mostly more negative than the measured ones.", "threshold_shift_of_all_cells_V": {"mean": -1.09, "standard_error": 0.079, "cells": 127, "mean_from_the_stack_with_no_layer": -0.825}, "r2SCAN": {"vacuum_step_hafnia_less_silica_eV": -0.631, "slab_gap_eV": 3.912, "highest_filled_state_shares": {"O": 0.94, "Si": 0.0, "Hf": 0.05, "Ba": 0.01, "Ta": 0.0}, "lowest_empty_state_shares": {"O": 0.56, "Si": 0.05, "Hf": 0.07, "Ba": 0.32, "Ta": 0.01}, "threshold_shift_V": -0.796, "largest_force_left_eV_per_angstrom": 0.095, "dopants": {"Ba": {"effective_coordination_number": 5.22, "oxygen_bond_angstrom": 2.684, "share_of_its_oxygens_on_Si": 0.38, "share_of_its_oxygens_on_Hf": 0.46}, "Ta": {"effective_coordination_number": 4.41, "oxygen_bond_angstrom": 1.904, "share_of_its_oxygens_on_Si": 0.22, "share_of_its_oxygens_on_Hf": 0.33}}, "Si_O_Si_bridges": 45, "oxygens_on_one_Si": 6, "O_O_bonds": 0}, "structure_from_the_learned_potentials": {"cell_angstrom": [10.5, 10.5, 30.0], "elements": "O Si Si Si O O O Si O O O Si Si O Si O Si Si Si O Si O O Si O O O Si Si O O O O O Si O O Si O O Si O O O O Si O O Si O O O O Si O Si O O O Si Si O O Si O O O O O O O O O O O O O O O Hf O O O Hf O O O Hf O O Hf O Hf O O O O Hf O O O Hf O O Hf O O Hf Hf Hf O O O Hf O Hf O O O O O Hf Hf Hf Hf O O O Hf Hf O O Hf O O O Hf Hf Hf O Hf O O O O O O Ba O Ba O Ba Ta O O Ba Ba O O O O Ba Ta", "tags": "0011110000011011100100011010011000111010011111001101010011111000110111101221211111121212122121112112222112212112212122121212211112221222112122211111111111111111111", "positions_angstrom": [[3.377, 3.662, 6.009], [4.443, 4.417, 6.993], [7.166, 6.597, 9.14], [2.919, 2.085, 13.725], [9.932, 8.338, 11.966], [7.626, 7.044, 12.321], [4.053, 10.207, 8.458], [3.452, 9.07, 7.455], [10.32, 10.194, 5.822], [0.429, 7.787, 7.106], [9.6, 4.135, 7.32], [3.757, 8.84, 12.129], [4.726, 10.413, 9.9], [0.727, 4.237, 5.365], [5.593, 3.212, 12.514], [3.666, 0.898, 10.581], [0.93, 7.948, 11.397], [1.226, 7.245, 8.454], [0.24, 4.218, 8.439], [4.105, 3.053, 13.166], [5.361, 7.169, 6.937], [0.87, 9.965, 8.277], [9.397, 2.346, 5.332], [8.386, 8.187, 11.396], [0.839, 1.095, 10.196], [4.699, 8.564, 6.551], [8.3, 1.927, 10.858], [9.644, 3.925, 5.734], [10.428, 0.563, 8.952], [2.118, 8.997, 11.789], [9.004, 10.448, 9.442], [4.219, 6.012, 6.87], [7.773, 5.666, 7.965], [6.551, 6.678, 5.945], [2.239, 1.585, 10.902], [5.217, 3.265, 10.885], [10.09, 3.697, 9.824], [0.819, 9.331, 6.777], [6.7, 2.321, 13.172], [2.749, 7.837, 8.292], [1.814, 3.294, 6.212], [8.229, 7.617, 9.868], [2.114, 1.343, 12.5], [3.684, 1.155, 14.815], [6.069, 4.866, 12.788], [2.949, 5.991, 12.278], [6.019, 4.172, 6.6], [0.948, 5.666, 8.55], [7.783, 0.452, 10.397], [6.272, 0.456, 9.803], [9.992, 1.498, 7.699], [1.388, 6.503, 11.975], [1.41, 1.772, 5.801], [3.902, 3.919, 10.15], [2.364, 9.515, 6.326], [7.235, 5.285, 6.455], [3.946, 7.273, 12.483], [2.515, 3.101, 10.441], [0.664, 7.861, 9.828], [9.287, 3.249, 11.192], [7.158, 5.536, 11.79], [4.112, 3.984, 8.518], [5.928, 7.349, 8.465], [10.37, 1.303, 6.118], [6.522, 5.713, 10.321], [10.179, 2.896, 12.445], [1.483, 3.366, 7.81], [7.808, 9.727, 11.545], [4.667, 9.067, 10.792], [8.45, 4.595, 11.633], [3.534, 5.316, 10.914], [8.346, 4.826, 5.339], [1.542, 3.912, 20.636], [3.375, 5.327, 22.851], [10.374, 0.076, 22.848], [10.257, 1.218, 19.107], [6.873, 7.854, 22.66], [3.339, 4.211, 18.951], [10.223, 4.061, 18.872], [3.252, 7.867, 20.511], [5.113, 7.02, 20.965], [1.587, 1.438, 21.012], [6.675, 10.374, 14.908], [10.374, 3.853, 24.236], [1.619, 6.63, 20.91], [8.623, 2.559, 24.608], [8.538, 1.451, 21.017], [1.624, 1.19, 23.13], [3.311, 1.569, 19.093], [5.123, 7.812, 24.616], [3.375, 3.851, 24.233], [8.729, 9.083, 20.598], [5.126, 1.188, 23.13], [0.301, 9.224, 18.696], [3.328, 6.716, 18.868], [5.13, 1.45, 20.946], [3.373, 2.6, 22.647], [8.376, 0.153, 19.418], [5.168, 4.051, 20.597], [1.628, 4.999, 24.667], [3.374, 0.073, 22.845], [8.624, 6.445, 23.148], [1.623, 2.559, 24.601], [1.563, 5.349, 17.011], [1.519, 5.305, 18.974], [8.624, 10.256, 24.664], [10.375, 5.329, 22.855], [6.965, 7.853, 20.53], [10.373, 9.108, 24.243], [1.695, 0.141, 19.409], [6.442, 9.535, 19.592], [5.124, 2.558, 24.602], [10.367, 2.604, 22.649], [8.653, 5.307, 19.392], [5.125, 4.998, 24.666], [10.468, 8.018, 20.42], [10.365, 7.856, 22.662], [8.621, 7.813, 24.622], [8.505, 10.405, 17.47], [6.873, 2.602, 22.648], [6.93, 6.619, 18.962], [8.624, 1.192, 23.133], [6.845, 2.871, 20.527], [5.126, 6.44, 23.144], [6.876, 3.851, 24.236], [8.638, 6.62, 21.003], [6.852, 1.521, 18.973], [7.055, 4.12, 18.844], [5.034, 0.4, 19.019], [3.374, 9.107, 24.24], [6.876, 5.327, 22.852], [1.625, 10.254, 24.661], [10.345, 2.763, 20.495], [5.123, 10.254, 24.662], [1.621, 7.812, 24.614], [8.626, 5.0, 24.668], [5.164, 5.279, 18.823], [3.36, 2.943, 20.565], [6.874, 9.106, 24.242], [8.624, 3.952, 20.876], [1.624, 6.442, 23.144], [6.875, 0.074, 22.848], [3.372, 7.852, 22.659], [10.303, 6.602, 18.977], [4.307, 9.678, 13.348], [1.665, 0.456, 17.343], [4.385, 8.506, 15.867], [5.031, 6.215, 14.936], [3.562, 9.486, 19.28], [3.01, 2.847, 16.802], [2.849, 5.36, 13.725], [0.399, 4.674, 14.309], [10.303, 0.269, 16.846], [9.755, 1.752, 15.866], [5.039, 0.598, 17.02], [7.172, 2.148, 16.353], [9.462, 0.646, 13.497], [5.154, 4.755, 16.97], [1.805, 2.822, 14.579], [1.616, 9.164, 20.854], [0.036, 9.561, 15.504], [1.952, 8.01, 16.778], [4.91, 10.169, 15.207]]}, "structure_after_r2SCAN": {"cell_angstrom": [10.5, 10.5, 30.0], "elements": "O Si Si Si O O O Si O O O Si Si O Si O Si Si Si O Si O O Si O O O Si Si O O O O O Si O O Si O O Si O O O O Si O O Si O O O O Si O Si O O O Si Si O O Si O O O O O O O O O O O O O O O Hf O O O Hf O O O Hf O O Hf O Hf O O O O Hf O O O Hf O O Hf O O Hf Hf Hf O O O Hf O Hf O O O O O Hf Hf Hf Hf O O O Hf Hf O O Hf O O O Hf Hf Hf O Hf O O O O O O Ba O Ba O Ba Ta O O Ba Ba O O O O Ba Ta", "tags": "0011110000011011100100011010011000111010011111001101010011111000110111101221211111121212122121112112222112212112212122121212211112221222112122211111111111111111111", "positions_angstrom": [[3.377, 3.662, 6.009], [4.443, 4.417, 6.993], [7.148, 6.576, 9.145], [2.799, 2.182, 13.818], [9.86, 8.35, 11.936], [7.581, 7.05, 12.307], [4.053, 10.207, 8.458], [3.452, 9.07, 7.455], [10.32, 10.194, 5.822], [0.429, 7.787, 7.106], [9.6, 4.135, 7.32], [3.626, 8.91, 12.148], [4.674, 10.477, 9.908], [0.727, 4.237, 5.365], [5.523, 3.23, 12.559], [3.612, 1.016, 10.494], [0.846, 8.012, 11.345], [1.226, 7.245, 8.454], [0.24, 4.218, 8.439], [4.17, 3.007, 13.433], [5.361, 7.169, 6.937], [0.87, 9.965, 8.277], [9.397, 2.346, 5.332], [8.329, 8.192, 11.375], [0.827, 1.142, 10.175], [4.699, 8.564, 6.551], [8.207, 1.962, 10.73], [9.644, 3.925, 5.734], [10.428, 0.563, 8.952], [2.017, 9.064, 11.733], [9.002, 10.435, 9.433], [4.219, 6.012, 6.87], [7.773, 5.666, 7.965], [6.551, 6.678, 5.945], [2.196, 1.681, 10.902], [5.066, 3.317, 10.97], [10.065, 3.714, 9.827], [0.819, 9.331, 6.777], [6.695, 2.305, 13.036], [2.749, 7.837, 8.292], [1.814, 3.294, 6.212], [8.196, 7.612, 9.855], [2.137, 1.491, 12.495], [3.228, 1.118, 14.98], [6.044, 4.862, 12.822], [2.884, 6.058, 12.149], [6.019, 4.172, 6.6], [0.948, 5.666, 8.55], [7.747, 0.457, 10.331], [6.23, 0.47, 9.763], [9.992, 1.498, 7.699], [1.318, 6.558, 11.884], [1.41, 1.772, 5.801], [3.83, 3.988, 10.133], [2.364, 9.515, 6.326], [7.235, 5.285, 6.455], [3.84, 7.336, 12.474], [2.426, 3.215, 10.445], [0.598, 7.892, 9.778], [9.215, 3.22, 11.161], [7.122, 5.534, 11.802], [4.112, 3.984, 8.518], [5.928, 7.349, 8.465], [10.37, 1.303, 6.118], [6.501, 5.686, 10.322], [10.017, 2.79, 12.448], [1.483, 3.366, 7.81], [7.732, 9.73, 11.491], [4.598, 9.185, 10.867], [8.432, 4.607, 11.641], [3.496, 5.452, 10.767], [8.346, 4.826, 5.339], [0.749, 3.629, 20.798], [2.563, 5.046, 23.047], [9.562, -0.205, 23.044], [9.492, 0.924, 19.317], [6.062, 7.573, 22.857], [2.531, 3.874, 19.064], [9.424, 3.753, 19.037], [2.458, 7.564, 20.721], [4.304, 6.73, 21.177], [0.794, 1.155, 21.212], [6.169, 10.439, 15.117], [9.563, 3.572, 24.433], [0.828, 6.337, 21.079], [7.811, 2.278, 24.804], [7.746, 1.157, 21.214], [0.812, 0.909, 23.327], [2.497, 1.243, 19.276], [4.312, 7.531, 24.812], [2.563, 3.571, 24.43], [7.921, 8.776, 20.815], [4.314, 0.908, 23.327], [-0.55, 8.932, 18.914], [2.586, 6.417, 19.064], [4.319, 1.156, 21.131], [2.561, 2.32, 22.844], [7.598, -0.159, 19.642], [4.357, 3.752, 20.757], [0.816, 4.718, 24.864], [2.562, -0.207, 23.041], [7.812, 6.164, 23.344], [0.812, 2.278, 24.798], [0.8, 5.167, 17.186], [0.715, 5.032, 19.128], [7.813, 9.975, 24.861], [9.563, 5.048, 23.051], [6.155, 7.557, 20.734], [9.562, 8.828, 24.44], [0.892, -0.174, 19.637], [5.65, 9.234, 19.791], [4.312, 2.277, 24.799], [9.555, 2.323, 22.846], [7.847, 5.011, 19.59], [4.313, 4.717, 24.862], [9.649, 7.707, 20.626], [9.554, 7.575, 22.858], [7.81, 7.532, 24.819], [7.719, 10.111, 17.682], [6.061, 2.321, 22.844], [6.122, 6.309, 19.18], [7.812, 0.911, 23.33], [6.043, 2.584, 20.731], [4.315, 6.16, 23.34], [6.064, 3.57, 24.432], [7.828, 6.325, 21.2], [6.072, 1.209, 19.208], [6.272, 3.795, 19.008], [4.24, 0.101, 19.223], [2.563, 8.826, 24.436], [6.064, 5.046, 23.049], [0.814, 9.973, 24.858], [9.557, 2.475, 20.69], [4.311, 9.973, 24.859], [0.81, 7.532, 24.811], [7.814, 4.719, 24.865], [4.332, 4.991, 18.977], [2.556, 2.644, 20.732], [6.063, 8.826, 24.438], [7.825, 3.664, 21.065], [0.813, 6.161, 23.341], [6.063, -0.207, 23.044], [2.56, 7.571, 22.856], [9.484, 6.298, 19.189], [4.037, 9.761, 13.404], [0.926, -0.016, 17.532], [3.891, 8.335, 15.798], [4.672, 5.977, 15.034], [2.781, 9.164, 19.477], [1.872, 2.46, 16.963], [2.75, 5.281, 13.509], [0.222, 4.791, 13.963], [9.546, -0.221, 17.054], [9.197, 1.373, 16.135], [4.347, 0.308, 17.227], [6.576, 1.996, 16.82], [8.614, 0.74, 13.719], [4.425, 4.611, 17.108], [1.679, 3.04, 14.54], [0.808, 8.865, 21.055], [-0.717, 9.075, 15.724], [1.511, 7.793, 16.954], [4.411, 10.084, 15.35]]}, "run_times": ["melt and quench of 2 cells with the learned potential PET-MAD, 64 runs (163 atoms): 2,052 to 5,131 s each on 4 vCPUs (AMD EPYC, Intel Xeon).", "r²SCAN relaxation, 128 runs (163 atoms): 124 to 1,197 s each on 16 vCPUs (AMD EPYC, Intel Xeon).", "HSE06 single point, 4 runs (163 atoms): 412 to 1,347 s each on 16 vCPUs (AMD EPYC, Intel Xeon)."]}